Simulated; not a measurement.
{"formula": "ZnCrP2O7", "space_group": "P-1", "property": "magnetic ordering temperature, exchange couplings and magnons", "method": {"name": "r²SCAN+U (U = 1 eV on Cr) fit to collinear orders' energies, with a classical Monte Carlo", "program": "The DFT code and UppASD 6.0.2", "known_error": "On oxides and fluorides with a U it was mostly too low, and came within a quarter of the measured ordering temperature for 7 of 9 in our first test but only 1 of 11 in a second, where it gave 0.1 to 2 times the measured one, and it was far too high for a ferromagnetic iodide."}, "notes": ["These values belong to the calculated collinear order, which may well not be the real one, and another order would have others.", "The couplings are from the energies of collinear orders, with the relaxed crystal held. 16 runs were made, in cells of up to 44 atoms. The k-meshes have 18 to 48 points.", "The Curie–Weiss temperature is much rougher than an ordering temperature, and can have the wrong sign where couplings compete.", "A coupling's neighbours are the number of such pairs that an atom of its first site has, on average.", "With the same couplings, quantum spins S would have mean-field and Curie–Weiss temperatures (S + 1)/S times as large as these classical ones.", "With a U the couplings and magnons may still be too strong. Classical spins order too low, which can hide that in the temperature.", "The remaining notes are on the crystal's structure and ground state.", "In our tests on oxides, the gap in r²SCAN with a U missed measured ones by 0.5 eV on average, and was about as often too wide as too narrow.", "r²SCAN+U can choose the wrong magnetic order, or give one to a crystal that really has none."], "structure": {"cell": {"a": 6.24, "b": 6.359, "c": 7.136, "alpha": 69.93, "beta": 75.1, "gamma": 81.16}, "sites": [["Zn", "2i", 0.0681, 0.212, 0.3058], ["Cr", "2i", 0.3265, 0.407, 0.7256], ["P", "2i", 0.1656, 0.7106, 0.2649], ["P", "2i", 0.3921, 0.8626, 0.8202], ["O", "2i", 0.0054, 0.5619, 0.2468], ["O", "2i", 0.048, 0.87, 0.3847], ["O", "2i", 0.2528, 0.718, 0.7684], ["O", "2i", 0.257, 0.8761, 0.0446], ["O", "2i", 0.3494, 0.562, 0.3565], ["O", "2i", 0.385, 0.1032, 0.6879], ["O", "2i", 0.3789, 0.2458, 0.1533]], "relaxed_in": "r²SCAN+U (U = 1 eV on Cr)", "starting_structure": "a calculated one from the Materials Project"}, "values": {"neel_temperature_K": null, "mean_field_temperature_K": 20, "curie_weiss_temperature_K": -8.4, "model_keeps_the_order": null, "magnon_bandwidth_meV": null, "mean_spins_with_what_they_induce_μB": {"Cr": 4.0}, "chief_couplings": [{"pair": "Cr–Cr", "distance_Å": 3.32, "neighbours": 1, "spins": "opposed", "J_meV": -4.0}, {"pair": "Cr–Cr", "distance_Å": 5.18, "neighbours": 1, "spins": "opposed", "J_meV": -0.08}, {"pair": "Cr–Cr", "distance_Å": 5.57, "neighbours": 1, "spins": "opposed", "J_meV": 0.35}, {"pair": "Cr–Cr", "distance_Å": 5.82, "neighbours": 1, "spins": "opposed", "J_meV": 0.09}, {"pair": "Cr–Cr", "distance_Å": 6.24, "neighbours": 2, "spins": "parallel", "J_meV": 0.4}, {"pair": "Cr–Cr", "distance_Å": 6.36, "neighbours": 2, "spins": "parallel", "J_meV": 0.33}]}, "ground_state": {"method": "r²SCAN+U", "program": "dft", "energy_above_hull_meV_per_atom": 40, "magnetic_order": "antiferromagnetic"}, "notes_on_the_results": {"notes": ["They are fitted to E = −Σ J e·e over pairs of unit vectors, so a positive J favours parallel spins. There are 7 couplings, out to 6.4 Å, which take in those of longer bonds. Of the couplings, 1 is too small to tell from none, and taken as none. The fit misses the energies by 0.03 meV per spin, where those energies span 5.5 meV per spin.", "All of one atom's couplings add up to: Cr +5.10 meV. In such a sum each counts as positive where it favours this order. In the model, parallel spins lie 3.6 meV per spin above this order, with the structure held.", "Cooled in UppASD, the model ends in another collinear order, 0.01 meV per spin below this order. That gain is 0.6% of the cooled state's energy. In that state the Cr–Cr pairs at 5.18 Å that are opposed in this order have a mean cosine of +1.00, and the Cr–Cr pairs at 5.82 Å that are opposed in this order have a mean cosine of +1.00. The gain is under twice what the fit misses its own energies by, so it doesn't show which state is really lower.", "In a classical Monte Carlo (UppASD) the cooled state orders at 5.3 K, against 20 K in mean field. Since that state isn't the collinear order that was calculated, only the mean-field figure, which is nearly the same for both, is given as a value. In one direction the order has next to no stiffness, so the Monte Carlo's figure depends much on the shape of the sample that was simulated, and isn't given as a value.", "The remaining notes are on the crystal's structure and ground state.", "Another structure of this formula, one from the Materials Project in space group P-1 too but with its atoms arranged differently, lies 12 meV per atom below the crystal."]}, "run_times": {"this_property": ["r²SCAN+U single point, 16 runs (spin-polarised): from 6 s (44 atoms, 18 k-points) to 36 s (44 atoms, 24 k-points) on 16 vCPUs, summing to 5.2 min.", "UppASD, classical Heisenberg Monte Carlo temperature scan with the model's ground state (2 spins and 8 couplings per cell, supercells of some thousands of spins): 33 s on 16 vCPUs (AMD EPYC).", "Together these used 92 vCPU-minutes."]}}